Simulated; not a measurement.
{"formula": "Pa3As4", "space_group": "I-43d", "property": "plasma frequency and Fermi velocity", "method": {"name": "r²SCAN", "program": "The DFT code and BoltzTraP2 26.3.1", "known_error": "In our tests on 28 metals, its plasma frequencies missed the measured ones by 13% in the median and were mostly too high, most of all in the magnets Fe and FeSn, at 1.7 and 2.6 times the measured."}, "notes": ["BoltzTraP2 interpolated the bands from 444 irreducible k-points. The sums over the Fermi surface are at 300 K, without spin–orbit coupling. The plasma frequency is Drude's, unscreened. All electrons are taken to have one mean free path λ, which isn't calculated. Correlations that make electrons heavier are left out.", "In reality an actinide's 5f bands are much changed by spin–orbit coupling and by correlation, which are left out, so these figures are only a rough guide wherever those bands reach the Fermi level.", "These are the figures of the magnetic order that is given, and can change much with that order.", "The remaining notes are on the crystal's structure and ground state.", "Few compounds of Pa have been made, so a missing competing phase is likelier than usual.", "A partly filled 5f shell has several states in r²SCAN, and a calculation can end in one that is up to 0.1 eV per atom above the lowest, with another gap and another ranking of the magnetic orders. In our tests, r²SCAN's volumes for metals with moments on uranium, plutonium or americium ran from 6% too small to 15% too large.", "The ground state's moments on protactinium are the spins alone, without the orbital moments that spin–orbit coupling brings. The real moments on protactinium, and their order, may be quite different, and in many such metals they vanish.", "DFT can miss strong correlation in the 5f bands of protactinium, so the real states at the Fermi level may be quite different.", "r²SCAN can give a metal moments that are too large, or that the real one lacks, and can choose the wrong order."], "caution": "The crystal's structure or ground state is in some doubt; see the notes after the results.", "values": {"plasma_frequency_eV": 1.3, "rms_fermi_velocity_1e5_m_per_s": 1.05, "resistivity_times_mean_free_path_1e-16_ohm_m2": 35.5, "spin_polarisation_of_current_percent": 42}, "structure": {"cell": {"a": 8.6}, "sites": [["Pa", "12a", 0.375, 0, 0.25], ["As", "16c", 0.0782, 0.0782, 0.0782]], "relaxed_in": "r²SCAN", "starting_structure": "a calculated one from the Materials Project"}, "ground_state": {"method": "r²SCAN", "program": "dft", "energy_above_hull_meV_per_atom": 0, "magnetic_order": "ferromagnetic"}, "notes_on_the_results": {"notes": ["The mean plasma frequency is 1.10 eV for the majority spin and 0.70 eV for the minority spin, which add in squares. In these sums the two spins have 1.26 and 0.08 states per eV and atom, with root-mean-square velocities of 0.91 and 2.37 × 10⁵ m/s. With one relaxation time, the current's spin polarisation is 42%, in favour of the majority spin.", "The remaining notes are on the crystal's structure and ground state.", "Spin–orbit coupling takes the ground state's density of states at the Fermi level from 1.31 to 1.59 per eV per atom. So large a change may come from a sharp peak, and is then unreliable."]}, "run_times": {"this_property": ["r²SCAN single point with band energies, 9 runs (14 atoms, 256 k-points, spin-polarised): from 68 s (bands at 20 k-points) to 5.1 min (bands at 444 k-points) on 16 vCPUs (AMD EPYC), summing to 27 min.", "BoltzTraP2, band interpolation and Boltzmann transport, 5 runs (14 atoms, 24 bands): from 5 s (20 irreducible k-points) to 15 s (444 irreducible k-points) on 4 vCPUs (AMD EPYC), summing to 42 s.", "Together these used 7.2 vCPU-hours."]}}